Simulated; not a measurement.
{"kind": "a ferroelectric domain wall's energy and its barrier to moving", "material": "ZnO", "phase": "wurtzite (P6₃mc), whose non-polar parent has flat hexagonal layers. That phase is assumed, and needn't be the stable one, nor switch in practice", "condition": "a bulk crystal strained across its polar axis, by −4% in both directions, with c relaxed, as in a film", "wall": "180° wall on (11-20), the armchair inversion boundary", "method": "Plane-wave PAW DFT at 0 K, with no applied field and no zero-point energy, in our DFT code, whose builds are named with the runs below. The main method is r²SCAN+rVV10, on whose forces the structures were relaxed. The periodic cell has 60 sites and two walls, and is 23 Å long. Its first two vectors are the single domain's, and its third was free, under that domain's own stress, so that the energies are enthalpies. The two domains were joined at a plane and relaxed, from 3 starts. The learned potential PET-MAD then relaxed 15 shaken or shifted copies of one wall, and found no other low form that passed our tests. The step is a climbing elastic band of 7 images, on which one wall moves by 1.55 Å to its next like place, everywhere at once. PET-MAD relaxed 4 starting paths, and DFT 1 of them, with steps that the potential proposed. All that was done again in r²SCAN and PBEsol, each from its own relaxed crystal. The values in LDA and HSE06 are single points on the main method's structures, stretched to each one's own lattice, which tend to agree better than separate relaxations would. Our DFT code's energies are on a 4×4×1 k-mesh through Γ, where the relaxations had it shifted, at a cutoff of 540 eV (510 in HSE06). Its search for lower electronic states was on for each of those points, which were closed shells, without spin. A real wall moves far more easily, by small nuclei and with the help of heat.", "numerical_checks": "In a few early wurtzites and PbTiO₃, VASP's wall energies and barriers on the same structures lay within 3% of these. In 19 walls a search three times as wide changed no energy by over 0.1%, and lowered no barrier by over 3.4 mJ/m² (7%). In short cells of 17 wurtzites and PbTiO₃ the RPA's wall energies lay 3 to 14% over r²SCAN's, and its barriers within 9%. In AgI, CuI and CuBr its energies were 25 to 290% higher, and its barriers up to 41%. In nine fluorites its energies lay within 3%, but for the Pbca wall's, which were about 10 mJ/m² (35 to 71%) lower, and its barriers were up to 54% higher. In longer cells GaN's values moved by under 1%, and the energy and barrier of PbTiO₃'s 90° wall by 1.5 and 11%.", "series": ["The 180° wall on (11-20), the armchair inversion boundary, in bulk ZnO that is strained across its polar axis, changing the biaxial strain"], "lab_check": "No measured barrier or binding energy was found, nor any directly measured wall energy, so those are unchecked. The main method met five of six marks on walls' structure and gap, which were set beforehand. At GaN's (10-10) wall one domain's Ga layers lie 7.5 pm along c from the other's N layers, against a measured 8 ± 1 (7% less), and the wall expands by 4.7 pm, against 0 ± 4, which is the miss (1.7% of the planes' spacing; Labat et al., doi:10.1021/acsnano.5b03857). That plane is lower than (11-20), as is seen. The gap there is unchanged within 0.4%, where luminescence suggests a fall of 0.55% (arXiv:1607.04036). That met its mark only barely, so small changes of a gap shouldn't be trusted. In GaN with 31% Sc, the steps between facing columns are 2% larger for the metals, and 15% smaller for N, than those imaged in a film that its authors modelled at that share (arXiv:2312.08645).", "wall_energy_mJ_per_m2": {"r²SCAN+rVV10": 276.6, "r²SCAN": 248.6, "PBEsol": 238.2, "LDA": 276.3, "HSE06": 214.9}, "barrier_to_one_step_mJ_per_m2": {"r²SCAN+rVV10": 225.6, "r²SCAN": 218.9, "PBEsol": 216.5, "LDA": 241.9, "HSE06": 214.4}, "agreement": "The methods agree on the sign of the wall's energy, and span 22% of the largest value. The methods agree on the sign of the barrier, and span 11% of the largest value.", "frame": "The wall lies in the xy plane, with the domain A above it and B below, and a step moves it upwards, so that B grows. From the non-polar parent, A's cations are shifted against its anions towards +x, and B's towards −x, and at a 90° wall both towards +z as well. A row is a line of atoms along x.", "in_r²SCAN+rVV10": {"single_domain": {"lattice_Å": {"a": 3.097, "c": 5.405}, "tensile_stress_GPa": {"a": -9.2, "c": 0.0}, "change_of_polarisation_as_the_wall_passes_by_Berry_phases_µC_per_cm2": 207.7}, "expansion_across_the_wall_pm": 10, "offset_of_A's_cation_lattice_from_B's_along_x_and_y_pm": [83, 0], "rows_across_the_wall": {"columns": "element, height above the wall (Å), shift along x (Å) from the middle of its three anions in the basal plane and the two along c", "rows": ["Zn -5.4 -0.763", "Zn -5.4 -0.763", "Zn -3.9 -0.766", "Zn -3.9 -0.766", "Zn -2.3 -0.765", "Zn -2.3 -0.765", "Zn -0.8 -0.572", "Zn -0.8 -0.572", "Zn 0.8 0.572", "Zn 0.8 0.572", "Zn 2.3 0.765", "Zn 2.3 0.765", "Zn 3.9 0.766", "Zn 3.9 0.766", "Zn 5.4 0.763", "Zn 5.4 0.763"]}, "bonds_and_charges": {"about": "An ion's neighbours are the counter-ions within 1.27 times the mean of its three shortest bonds.", "in_a_domain": {"Zn": {"ions_by_number_of_neighbours": {"4": 2}, "shortest_mean_longest_bond_Å": [1.94, 1.943, 1.944], "least_and_most_Bader_charge": [1.29, 1.29]}, "O": {"least_and_most_Bader_charge": [-1.29, -1.29]}}, "within_2.9_Å_of_the_wall": {"Zn": {"ions_by_number_of_neighbours": {"4": 8}, "shortest_mean_longest_bond_Å": [1.902, 1.937, 1.993], "least_and_most_Bader_charge": [1.29, 1.29]}, "O": {"least_and_most_Bader_charge": [-1.3, -1.29]}}, "the_same_at_the_top_of_the_step": {"Zn": {"ions_by_number_of_neighbours": {"3": 1, "4": 7}, "shortest_mean_longest_bond_Å": [1.884, 1.933, 2.087], "least_and_most_Bader_charge": [1.27, 1.3]}, "O": {"least_and_most_Bader_charge": [-1.31, -1.28]}}}, "step": {"wall's_area_in_the_cell_Å2": 29.0, "images'_energies_meV": [0, 148, 347, 408, 354, 408, 348, 147, 0], "share_of_the_step's_dipole_by_formal_charges": [0.0, 0.12, 0.24, 0.34, 0.5, 0.66, 0.76, 0.88, 1.0], "furthest_move": "Zn, by 0.74 Å", "order": "The cell's 2 moving rows go one after another.", "field_that_would_tilt_every_image_below_the_start_to_first_order_MV_per_cm": 25.0}}, "in_r²SCAN": {"lattice_Å": {"a": 3.106, "c": 5.415}, "tensile_stress_GPa": {"a": -9.4, "c": 0.0}, "change_of_polarisation_as_the_wall_passes_by_Berry_phases_µC_per_cm2": 205.4}, "in_PBEsol": {"lattice_Å": {"a": 3.1, "c": 5.416}, "tensile_stress_GPa": {"a": -9.0, "c": 0.0}, "change_of_polarisation_as_the_wall_passes_by_Berry_phases_µC_per_cm2": 207.0}, "band_edges": {"about": "On the k-mesh, with the potentials lined up in the middles of the domains.", "r²SCAN+rVV10": {"gap_of_a_single_domain_eV": 1.148, "gap_of_the_cell_with_walls_eV": 1.151, "shifts_of_its_valence_and_conduction_edges_eV": [0.05, 0.06]}, "HSE06": {"gap_of_a_single_domain_eV": 2.478, "gap_of_the_cell_with_walls_eV": 2.502, "shifts_of_its_valence_and_conduction_edges_eV": [0.04, 0.06]}}, "structure_in_r²SCAN+rVV10": {"about": "The atoms within 5.5 Å of the plane where the domains were joined, in Å.", "cell": [[5.405, 0.0, 0.0], [0.0, 5.364, 0.0], [-0.004, 2.682, 23.436]], "atoms": ["Zn -0.339 4.381 -5.466", "Zn 2.364 0.806 -5.466", "O 0.424 0.805 -5.467", "O 3.126 4.382 -5.467", "Zn -0.340 1.701 -3.920", "Zn 2.363 3.486 -3.920", "O 0.425 3.487 -3.919", "O 3.127 1.700 -3.919", "Zn -0.336 4.383 -2.365", "Zn 2.366 0.804 -2.365", "O 0.432 0.800 -2.375", "O 3.135 4.387 -2.375", "Zn -0.286 1.719 -0.847", "Zn 2.417 3.468 -0.847", "O 0.423 3.483 -0.844", "O 3.126 1.704 -0.844", "Zn 0.439 4.401 0.857", "Zn 3.141 0.786 0.857", "O -0.270 0.801 0.854", "O 2.432 4.386 0.854", "Zn 0.489 1.701 2.376", "Zn 3.192 3.486 2.376", "O -0.279 3.482 2.385", "O 2.423 1.705 2.385", "Zn 0.492 4.383 3.931", "Zn 3.195 0.804 3.931", "O -0.272 0.805 3.930", "O 2.430 4.382 3.930", "Zn 0.491 1.699 5.477", "Zn 3.194 3.488 5.477", "O -0.272 3.487 5.477", "O 2.431 1.700 5.477"]}, "run_times": ["r²SCAN+rVV10 relaxation of the unit cell in our DFT code, with starts or steps proposed by the learned potential PET-MAD, and its Berry phases, 2 runs (4 atoms): 22 to 25 s each on 8 vCPUs (AMD EPYC).", "r²SCAN+rVV10 relaxations and elastic bands of a clean wall in our DFT code, with starts or steps proposed by the learned potential PET-MAD (60 atoms): 520 s on 8 vCPUs (AMD EPYC).", "r²SCAN+rVV10 single points in our DFT code, with a search for lower electronic states (60 atoms): 70 s on 8 vCPUs (AMD EPYC).", "LDA relaxation of the unit cell in our DFT code, with starts or steps proposed by the learned potential PET-MAD, and its Berry phases, 2 runs (4 atoms): 22 to 58 s each on 8 vCPUs (AMD EPYC).", "LDA single points in our DFT code, with a search for lower electronic states (60 atoms): 42 s on 8 vCPUs (AMD EPYC).", "HSE06 relaxation of the unit cell in our DFT code, with starts or steps proposed by the learned potential PET-MAD, 2 runs (4 atoms): 25 to 40 s each on 8 vCPUs (AMD EPYC).", "HSE06 single points in our DFT code, with a search for lower electronic states (60 atoms): 32 s on one H200.", "r²SCAN relaxation of the unit cell in our DFT code, with starts or steps proposed by the learned potential PET-MAD, and its Berry phases, 2 runs (4 atoms): 23 to 30 s each on 8 vCPUs (AMD EPYC).", "r²SCAN relaxations and elastic bands of a clean wall in our DFT code, with starts or steps proposed by the learned potential PET-MAD (60 atoms): 470 s on 8 vCPUs (AMD EPYC).", "r²SCAN single points in our DFT code, with a search for lower electronic states (60 atoms): 77 s on 8 vCPUs (AMD EPYC).", "PBEsol relaxation of the unit cell in our DFT code, with starts or steps proposed by the learned potential PET-MAD, and its Berry phases, 2 runs (4 atoms): 19 to 29 s each on 8 vCPUs (AMD EPYC).", "PBEsol relaxations and elastic bands of a clean wall in our DFT code, with starts or steps proposed by the learned potential PET-MAD (60 atoms): 547 s on 8 vCPUs (AMD EPYC).", "PBEsol single points in our DFT code, with a search for lower electronic states (60 atoms): 60 s on 8 vCPUs (AMD EPYC)."]}